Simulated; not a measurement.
{"formula": "Sr2Mg5Zn3", "space_group": "Cmc2_1", "property": "electric field gradients and quadrupole couplings", "method": {"name": "r²SCAN", "program": "dft", "known_error": "In our tests on 74 crystals, 83 quadrupole couplings of various elements lay typically 10% from the measured ones, and within 25% four times in five, though small ones can be far off."}, "notes": ["The gradients are for atoms at rest. Vzz is the tensor's principal value of largest size. A coupling is the size of eQVzz/h, for the isotope's tabulated quadrupole moment Q (Stone, IAEA, INDC(NDS)-0833, 2021). A site's number counts its element's sites in the structure's order."], "caution": "Some of these results are doubtful; see the notes after them.", "values": {"sites": {"Sr1": {"Vzz_1e21_V_per_m2": 2.92, "asymmetry": 0.49, "isotope": "87Sr", "quadrupole_coupling_size_MHz": 21.5, "highest_NQR_line_MHz": 3.51}, "Sr2": {"Vzz_1e21_V_per_m2": 4.61, "asymmetry": 0.83, "isotope": "87Sr", "quadrupole_coupling_size_MHz": 34.0, "highest_NQR_line_MHz": 5.33}, "Mg1": {"Vzz_1e21_V_per_m2": 0.82, "asymmetry": 0.67, "isotope": "25Mg", "quadrupole_coupling_size_MHz": 3.96, "highest_NQR_line_MHz": 1.11}, "Mg2": {"Vzz_1e21_V_per_m2": 0.67, "asymmetry": 0.64, "isotope": "25Mg", "quadrupole_coupling_size_MHz": 3.23, "highest_NQR_line_MHz": 0.908}, "Mg3": {"Vzz_1e21_V_per_m2": -0.49, "asymmetry": 0.33, "isotope": "25Mg", "quadrupole_coupling_size_MHz": 2.36, "highest_NQR_line_MHz": 0.692}, "Mg4": {"Vzz_1e21_V_per_m2": 0.85, "asymmetry": 0.85, "isotope": "25Mg", "quadrupole_coupling_size_MHz": 4.1, "highest_NQR_line_MHz": 1.11}, "Mg5": {"Vzz_1e21_V_per_m2": 0.15, "asymmetry": 0.66, "isotope": "25Mg", "quadrupole_coupling_size_MHz": 0.744, "highest_NQR_line_MHz": 0.208}, "Zn1": {"Vzz_1e21_V_per_m2": 3.26, "asymmetry": 0.5, "Vzz_axis": "at 83° to its shortest bond (to Mg)", "isotope": "67Zn", "quadrupole_coupling_size_MHz": 9.61, "highest_NQR_line_MHz": 2.76}, "Zn2": {"Vzz_1e21_V_per_m2": -2.43, "asymmetry": 0.19, "Vzz_axis": "along a", "isotope": "67Zn", "quadrupole_coupling_size_MHz": 7.16, "highest_NQR_line_MHz": 2.13}, "Zn3": {"Vzz_1e21_V_per_m2": 1.78, "asymmetry": 0.18, "Vzz_axis": "along c (towards a neighbouring Mg)", "isotope": "67Zn", "quadrupole_coupling_size_MHz": 5.24, "highest_NQR_line_MHz": 1.56}}}, "structure": {"cell": {"a": 4.649, "b": 28.032, "c": 7.593}, "sites": [["Sr", "4a", 0, 0.0223, 0], ["Sr", "4a", 0, 0.3226, 0.0582], ["Mg", "4a", 0, 0.0988, 0.3692], ["Mg", "4a", 0, 0.2094, 0.2504], ["Mg", "4a", 0, 0.2094, 0.8668], ["Mg", "4a", 0, 0.3686, 0.5393], ["Mg", "4a", 0, 0.4412, 0.1739], ["Zn", "4a", 0, 0.1148, 0.7503], ["Zn", "4a", 0, 0.2667, 0.5592], ["Zn", "4a", 0, 0.4529, 0.795]], "relaxed_in": "r²SCAN", "starting_structure": "a calculated one from the Alexandria database"}, "ground_state": {"method": "r²SCAN", "program": "dft", "energy_above_hull_meV_per_atom": 51, "magnetic_order": "none"}, "notes_on_the_results": {"notes": ["At Sr1, Sr2, Mg1, Mg2, Mg3, Mg4 and Mg5, a coarser mesh of k-points may change the gradient by up to a quarter, or by 0.04 × 10²¹ V/m² where it is small.", "Where the asymmetry is near 1, Vzz's sign and axis say little."]}, "run_times": {"this_property": ["r²SCAN single point with electric field gradients, 2 runs (20 atoms): 1.7 min (288 k-points) and 1.9 min (450 k-points) on 16 vCPUs (Intel Xeon)."]}}